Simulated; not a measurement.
{"material": "amorphous SiO₂/largely crystalline HfO₂ with an oxide layer of Pr, at 10.9×10¹⁴ cations/cm²", "family": "thinner and thicker dipole layers between amorphous silica and largely crystalline hafnia", "design": {"dopant": "Pr", "codopant": null, "share": 50, "cations": 12}, "added_cations_1e14_per_cm2": {"Pr": 10.88}, "method": "Learned potentials made this structure. NEP89 quenched the two films, and PET-MAD relaxed them, and then, with every mass set to 25 u, melted the middle of the stack at 5000 K, held it at 3200 K for 4.5 ps, cooled it to 1400 K in 9 ps and then to 100 K, and relaxed it. r²SCAN in our DFT code at 500 eV (PAW, Γ point, dipole correction) then relaxed it for up to 12 steps, towards 0.12 eV/Å. Atoms tagged 0 stayed where the potentials put them, and those tagged 2 moved as one body. The undoped stacks' and crystalline oxides' values were calculated beforehand in our DFT code, with the same PAW files. A threshold shift is the vacuum step of a blank, which is the same stack with a layer of HfO₂, less this stack's. The learned potential is poor for open 4f shells, so it melted La in place of Pr, and only the DFT relaxation tells the two apart. There Pr is trivalent, with its 4f electrons held in the core, so their levels are left out of the gap. The blank's layer has as many cations as this one. What HSE06 adds to the blank is taken from a blank with eight. No cell was tested for whether bonds still join the silica to the hafnia.", "check_against_measurements": "At this dose the method failed its check. With La, Al and Y, mean shifts from the blank were 0.37 V off, where predicting no shift gives 0.29, though the three came out in the measured order. From the stack with no layer, which wasn't the check's zero, they were 0.20 V off. The measured values were interpolated or scaled from other doses, and the other elements and quantities are unchecked at this one. No measured shift was compared for Pr.", "limits": "There is no silicon channel, gate metal or fixed charge, and the layer was put at the interface by hand. The potentials have no explicit long-range electrostatics. PET-MAD's energies favour large dipoles more than r²SCAN's do, so it probably exaggerates differences between layers. The slab's free faces can set its gap. The melt's height is fixed by an assumed volume for each oxide, which the added thickness mostly repeats.", "note": "This is one small glass. Its step scatters from glass to glass by 0.6 to 1.2 V, depending on the layer, so only the mean of many is a prediction. A state's shares are as our DFT code divides it among the atoms, and another division would give other shares.", "caution": "Some of these results are doubtful; see the notes after them.", "zero_of_the_shifts": "The blank only adds HfO₂ to HfO₂, which should shift nothing, yet its vacuum step lies 0.41 ± 0.05 V from that of the stack with no layer, for an unknown cause. So the zero of these shifts is unsure by about that much, and those from the blank were mostly more negative than the measured ones.", "threshold_shift_of_all_cells_V": {"mean": -0.858, "standard_error": 0.08, "cells": 127, "mean_from_the_stack_with_no_layer": -0.445}, "r2SCAN": {"vacuum_step_hafnia_less_silica_eV": -1.351, "slab_gap_eV": 4.136, "highest_filled_state_shares": {"O": 0.94, "Si": 0.0, "Hf": 0.01, "Pr": 0.04}, "lowest_empty_state_shares": {"O": 0.41, "Si": 0.0, "Hf": 0.59, "Pr": 0.01}, "threshold_shift_V": 0.239, "largest_force_left_eV_per_angstrom": 0.258, "dopants": {"Pr": {"effective_coordination_number": 5.81, "oxygen_bond_angstrom": 2.418, "share_of_its_oxygens_on_Si": 0.45, "share_of_its_oxygens_on_Hf": 0.48}}, "Si_O_Si_bridges": 40, "oxygens_on_one_Si": 16, "O_O_bonds": 0}, "structure_from_the_learned_potentials": {"cell_angstrom": [10.5, 10.5, 31.0], "elements": "O O O Si O Si Si Si O O O O O O Si O Si Si O O O O O O Si O Si O O Si Si Si O Si O O O Si Si O O O O O O O O Si O O O Si O Si O O O O O O Si O Si O Si O Si O Si O Si O O O O O O O Hf O O O O O O Hf Hf Hf O Hf O Hf O O Hf O O O O O O O O O O Hf O O Hf O O O O Hf O Hf Hf O O O O Hf O Hf O O Hf O O O Hf Hf O O Hf Hf Hf Hf O Hf Hf O O Hf O Pr O O O Pr O Pr O Pr Pr O O Pr O O O Pr O O Pr O O Pr Pr Pr O O Pr O", "tags": "101000111111111001111000110001010101111100111011101011100000001001110000112112112122122211111222121211211222112211112222212112211111212222212221111111111111111111111111111111", "positions_angstrom": [[1.955, 6.059, 14.721], [4.009, 0.845, 5.854], [2.013, 1.875, 12.798], [4.506, 9.771, 5.969], [3.148, 3.468, 6.321], [2.521, 4.906, 6.918], [3.067, 4.894, 9.892], [9.034, 1.784, 9.969], [8.024, 0.827, 10.748], [1.713, 5.354, 10.722], [10.087, 1.133, 13.37], [7.512, 7.592, 13.563], [3.291, 8.936, 10.723], [9.545, 5.614, 10.639], [4.482, 9.986, 11.004], [4.399, 2.02, 8.214], [7.486, 9.611, 6.16], [4.289, 2.272, 9.815], [4.673, 2.349, 13.537], [3.059, 3.3, 10.096], [6.35, 6.855, 11.523], [7.993, 0.663, 6.019], [10.472, 0.589, 6.403], [8.596, 8.468, 5.746], [6.645, 6.281, 13.09], [7.04, 5.32, 9.61], [9.773, 7.464, 6.302], [3.448, 8.718, 5.258], [9.188, 4.302, 8.431], [3.178, 1.801, 13.961], [3.411, 1.947, 6.916], [8.511, 4.698, 9.809], [0.634, 7.739, 5.412], [0.682, 1.178, 12.154], [2.069, 1.305, 7.575], [2.908, 2.725, 15.308], [0.189, 6.589, 12.709], [10.272, 8.627, 9.251], [0.322, 5.366, 11.619], [8.429, 3.245, 10.525], [2.666, 6.396, 6.21], [0.243, 10.16, 8.799], [0.938, 8.052, 10.279], [5.64, 2.838, 10.406], [0.029, 4.12, 12.629], [9.349, 5.873, 6.229], [5.742, 9.752, 9.942], [1.177, 7.189, 13.868], [1.086, 10.141, 11.824], [8.902, 1.745, 8.297], [3.876, 0.926, 10.638], [9.834, 4.478, 6.943], [4.405, 5.617, 10.474], [8.76, 0.986, 14.308], [0.014, 1.746, 10.757], [1.863, 9.152, 7.098], [10.144, 7.732, 7.879], [6.03, 9.548, 5.387], [9.42, 3.087, 6.137], [0.948, 4.583, 7.091], [9.185, 1.55, 6.697], [3.348, 5.159, 8.275], [5.827, 6.288, 10.076], [7.209, 9.273, 7.723], [2.166, 7.961, 5.983], [8.906, 8.61, 10.039], [1.838, 8.778, 11.416], [8.882, 0.238, 15.726], [1.078, 0.036, 7.459], [4.611, 9.432, 7.566], [5.838, 8.989, 8.521], [5.655, 7.423, 8.909], [8.505, 10.06, 20.29], [0.495, 6.066, 20.044], [1.733, 4.382, 25.69], [3.9, 7.234, 16.614], [6.053, 9.316, 19.722], [4.172, 0.873, 25.74], [10.004, 0.936, 20.114], [5.824, 2.948, 20.095], [1.768, 2.635, 23.733], [8.596, 2.431, 20.386], [1.732, 0.882, 25.686], [6.984, 7.876, 25.691], [3.298, 6.163, 20.223], [5.609, 4.376, 24.217], [0.361, 4.379, 24.215], [8.277, 6.125, 25.315], [5.935, 5.843, 19.742], [7.05, 2.779, 21.617], [9.194, 4.514, 18.319], [1.843, 5.986, 21.598], [6.527, 4.268, 17.115], [4.174, 4.375, 25.741], [5.609, 0.874, 24.218], [9.422, 0.878, 25.742], [9.64, 7.929, 18.227], [1.77, 9.627, 23.732], [8.417, 7.912, 21.695], [9.425, 4.377, 25.74], [7.02, 7.369, 17.384], [0.931, 7.84, 21.981], [9.74, 2.63, 23.925], [0.539, 0.959, 22.008], [8.295, 4.464, 21.839], [8.276, 9.625, 25.316], [9.746, 9.63, 23.927], [4.492, 2.625, 23.927], [6.994, 9.435, 21.548], [3.099, 4.338, 22.013], [7.019, 6.128, 23.731], [9.744, 6.127, 23.921], [3.311, 9.169, 20.285], [4.438, 4.44, 20.485], [5.845, 7.8, 22.07], [9.691, 4.357, 20.366], [8.274, 2.627, 25.317], [4.494, 9.624, 23.924], [7.02, 9.621, 23.734], [6.984, 4.379, 25.687], [1.734, 7.876, 25.684], [9.393, 4.289, 14.288], [1.77, 6.124, 23.728], [9.896, 7.858, 20.186], [0.546, 4.39, 22.037], [4.494, 6.125, 23.924], [0.358, 0.88, 24.217], [0.57, 9.626, 20.107], [2.326, 4.657, 17.345], [5.786, 4.495, 22.098], [1.958, 9.749, 21.561], [1.981, 2.653, 21.551], [9.426, 7.875, 25.737], [6.235, 0.851, 21.954], [0.361, 7.876, 24.212], [5.612, 7.874, 24.217], [3.025, 6.124, 25.313], [3.024, 2.626, 25.316], [4.174, 7.874, 25.741], [7.137, 6.208, 21.593], [3.025, 9.623, 25.315], [7.018, 2.625, 23.734], [6.981, 0.876, 25.687], [7.362, 5.659, 18.217], [3.081, 0.97, 21.621], [1.756, 2.448, 17.446], [5.186, 9.73, 12.409], [6.654, 1.174, 17.887], [9.116, 5.876, 15.453], [8.586, 8.152, 15.433], [5.944, 9.604, 15.976], [4.44, 8.616, 14.593], [10.41, 3.611, 15.878], [6.666, 2.48, 12.296], [5.194, 1.257, 16.055], [7.565, 0.35, 13.451], [0.338, 8.055, 14.933], [0.536, 5.928, 16.954], [10.011, 1.142, 18.166], [0.621, 2.786, 19.992], [3.608, 1.064, 17.68], [4.408, 7.721, 18.824], [7.487, 4.879, 13.146], [8.451, 6.156, 20.01], [8.433, 2.586, 17.169], [8.244, 2.571, 14.575], [3.202, 2.986, 19.839], [7.652, 9.673, 18.013], [4.604, 0.908, 19.728], [3.944, 5.11, 15.666], [2.198, 8.052, 12.873], [5.272, 6.278, 13.949], [7.574, 9.243, 11.676], [3.438, 0.286, 14.559]]}, "structure_after_r2SCAN": {"cell_angstrom": [10.5, 10.5, 31.0], "elements": "O O O Si O Si Si Si O O O O O O Si O Si Si O O O O O O Si O Si O O Si Si Si O Si O O O Si Si O O O O O O O O Si O O O Si O Si O O O O O O Si O Si O Si O Si O Si O Si O O O O O O O Hf O O O O O O Hf Hf Hf O Hf O Hf O O Hf O O O O O O O O O O Hf O O Hf O O O O Hf O Hf Hf O O O O Hf O Hf O O Hf O O O Hf Hf O O Hf Hf Hf Hf O Hf Hf O O Hf O Pr O O O Pr O Pr O Pr Pr O O Pr O O O Pr O O Pr O O Pr Pr Pr O O Pr O", "tags": "101000111111111001111000110001010101111100111011101011100000001001110000112112112122122211111222121211211222112211112222212112211111212222212221111111111111111111111111111111", "positions_angstrom": [[2.601, 5.967, 14.203], [4.009, 0.845, 5.854], [2.017, 2.026, 12.578], [4.506, 9.771, 5.969], [3.148, 3.468, 6.321], [2.521, 4.906, 6.918], [3.166, 4.938, 9.893], [9.084, 1.872, 9.933], [8.058, 1.006, 10.785], [1.808, 5.438, 10.673], [10.059, 1.049, 13.041], [7.93, 7.816, 13.386], [3.327, 9.073, 10.34], [9.65, 5.763, 10.56], [4.5, 10.033, 10.909], [4.399, 2.02, 8.214], [7.486, 9.611, 6.16], [4.39, 2.34, 9.801], [4.819, 2.332, 13.118], [3.164, 3.359, 10.138], [6.452, 7.039, 11.504], [7.993, 0.663, 6.019], [10.472, 0.589, 6.403], [8.596, 8.468, 5.746], [6.902, 6.584, 13.069], [7.113, 5.4, 9.668], [9.773, 7.464, 6.302], [3.448, 8.718, 5.258], [9.188, 4.302, 8.431], [3.297, 1.954, 13.608], [3.411, 1.947, 6.916], [8.592, 4.804, 9.804], [0.634, 7.739, 5.412], [0.769, 1.214, 11.941], [2.069, 1.305, 7.575], [3.238, 3.012, 14.865], [0.318, 6.462, 12.799], [10.209, 8.651, 9.232], [0.411, 5.366, 11.505], [8.577, 3.361, 10.533], [2.666, 6.396, 6.21], [0.243, 10.16, 8.799], [0.92, 8.044, 10.169], [5.768, 2.944, 10.257], [0.067, 4.078, 12.407], [9.349, 5.873, 6.229], [5.808, 9.827, 9.899], [1.654, 7.056, 13.551], [1.257, 10.179, 11.694], [8.902, 1.745, 8.297], [3.984, 1.02, 10.664], [9.834, 4.478, 6.943], [4.488, 5.674, 10.501], [8.831, 1.216, 14.087], [0.113, 1.772, 10.55], [1.863, 9.152, 7.098], [10.144, 7.732, 7.879], [6.03, 9.548, 5.387], [9.42, 3.087, 6.137], [0.948, 4.583, 7.091], [9.185, 1.55, 6.697], [3.348, 5.159, 8.275], [5.899, 6.37, 10.12], [7.209, 9.273, 7.723], [2.166, 7.961, 5.983], [8.875, 8.688, 10.066], [1.937, 8.838, 11.118], [9.143, 0.319, 15.386], [1.078, 0.036, 7.459], [4.611, 9.432, 7.566], [5.838, 8.989, 8.521], [5.655, 7.423, 8.909], [9.264, 10.509, 19.81], [1.229, 6.586, 19.395], [2.485, 4.925, 25.069], [3.786, 7.274, 16.416], [6.748, 9.877, 19.193], [4.924, 1.416, 25.119], [10.708, 1.425, 19.605], [6.619, 3.508, 19.404], [2.52, 3.179, 23.113], [9.309, 2.9, 19.865], [2.484, 1.425, 25.066], [7.737, 8.42, 25.07], [4.018, 6.688, 19.572], [6.362, 4.919, 23.596], [1.114, 4.922, 23.594], [9.03, 6.668, 24.694], [6.689, 6.454, 19.105], [7.733, 3.311, 20.997], [9.839, 4.903, 17.858], [2.597, 6.516, 20.96], [7.062, 4.903, 16.687], [4.927, 4.918, 25.12], [6.362, 1.418, 23.597], [10.175, 1.421, 25.122], [10.371, 8.451, 17.666], [2.522, 10.17, 23.112], [9.116, 8.412, 21.133], [10.178, 4.92, 25.119], [7.757, 8.061, 16.793], [1.629, 8.365, 21.351], [10.493, 3.173, 23.304], [1.268, 1.475, 21.436], [8.993, 5.005, 21.206], [9.028, 10.168, 24.695], [10.498, 10.173, 23.306], [5.245, 3.168, 23.306], [7.67, 9.962, 20.974], [3.843, 4.916, 21.413], [7.772, 6.671, 23.11], [10.496, 6.671, 23.3], [4.042, 9.665, 19.675], [5.187, 5.009, 19.855], [6.552, 8.325, 21.481], [10.409, 4.849, 19.792], [9.027, 3.17, 24.697], [5.247, 10.167, 23.304], [7.773, 10.165, 23.113], [7.737, 4.922, 25.066], [2.486, 8.419, 25.063], [9.654, 4.602, 14.138], [2.523, 6.667, 23.107], [10.604, 8.4, 19.656], [1.301, 4.922, 21.407], [5.247, 6.668, 23.304], [1.111, 1.424, 23.596], [1.316, 10.172, 19.478], [2.786, 4.764, 17.028], [6.499, 5.028, 21.471], [2.705, 10.266, 20.927], [2.752, 3.19, 20.935], [10.178, 8.418, 25.116], [6.93, 1.4, 21.359], [1.114, 8.419, 23.591], [6.365, 8.417, 23.597], [3.778, 6.667, 24.692], [3.777, 3.17, 24.695], [4.927, 8.417, 25.12], [7.844, 6.748, 20.93], [3.778, 10.167, 24.694], [7.77, 3.168, 23.114], [7.734, 1.419, 25.066], [8.219, 6.276, 17.489], [3.798, 1.481, 21.031], [2.02, 2.668, 16.851], [5.107, 9.626, 12.324], [7.018, 1.519, 17.227], [9.486, 6.161, 15.527], [9.42, 8.398, 15.014], [5.456, 9.576, 16.013], [4.11, 8.662, 14.459], [10.71, 3.732, 15.474], [6.845, 2.767, 12.174], [5.414, 1.217, 15.52], [7.435, 0.708, 13.452], [1.236, 8.051, 14.768], [1.426, 6.496, 16.786], [10.375, 1.514, 17.653], [1.336, 3.22, 19.382], [3.979, 1.488, 17.256], [5.152, 8.289, 18.13], [7.645, 5.125, 13.121], [9.2, 6.732, 19.379], [8.702, 3.074, 16.92], [8.492, 2.815, 14.39], [4.002, 3.511, 19.345], [8.42, 10.188, 17.593], [5.283, 1.443, 19.1], [4.417, 5.146, 15.472], [2.412, 7.948, 12.412], [5.57, 6.683, 13.97], [7.504, 9.466, 11.675], [3.378, 0.46, 14.275]]}, "notes_on_the_results": {"known_limit": "Where our DFT code holds a lanthanide's 4f shell in the core, it uses pslibrary's PAW files with an added f projector. That projector was set by agreement with VASP, so a repeat in VASP isn't wholly independent. "}, "run_times": ["melt and quench of 2 cells with the learned potential PET-MAD, 64 runs (174 atoms): 2,315 to 6,805 s each on 4 vCPUs (AMD EPYC, Intel Xeon).", "r²SCAN relaxation in our DFT code, 128 runs (174 atoms): 188 to 1,014 s each on 16 vCPUs (AMD EPYC, Intel Xeon).", "HSE06 single point in our DFT code, 4 runs (174 atoms): 614 to 946 s each on 16 vCPUs (AMD EPYC, Intel Xeon)."]}